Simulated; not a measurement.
{"formula": "Nb5Si3B", "space_group": "P6_3/mcm", "property": "surface energy and work function", "of": {"face": "(1 0 -1 1)", "terminations": ["Nb2B, with NbSi at 0.66 Å beneath it as cut", "NbSi, with NbSi at 0.37 Å and NbSi at 0.75 Å beneath it as cut"]}, "method": {"name": "r²SCAN on a slab", "program": "dft", "known_error": "In our r²SCAN tests, work functions were 0.2 eV too low on average and up to 0.7 (37 faces of 16 crystals), and five elements' mean surface energies within 21% of measurement; compounds' are untested."}, "notes": ["The surface stress is rough: in our test on one face of a metal, it went from 0.8 to 1.9 N/m with the mesh and the thickness.", "The cut breaks 27.9 Nb–Nb (2.63 to 3.27 Å), 26.3 Nb–Si (2.67 to 2.89 Å) and 4.6 Nb–B (2.30 Å) bonds per nm², for the two new faces together.", "The slab's two sides differ, so its energy and stress are their means, and any pair of numbers is in the order of the terminations.", "The slab is bare and stoichiometric. A learned potential (PET-OMat) chose its cut and starting positions, from which r²SCAN relaxed it, with its middle held. A reconstruction may have been missed, and no other thickness was tried."], "structure": {"cell": {"a": 7.639, "c": 5.262}, "sites": [["Nb", "4d", "1/3", "2/3", 0], ["Nb", "6g", 0.2473, 0, 0.25], ["Si", "6g", 0.5978, 0, 0.25], ["B", "2b", 0, 0, 0]], "relaxed_in": "r²SCAN", "starting_structure": "a calculated one from the Materials Project", "slab": {"atoms": 54, "thickness_A": 12.4, "surface_cell": {"a": 7.64, "b": 9.28, "gamma": 65.7}}}, "values": {"mean_surface_energy_J_per_m2": 2.61, "work_function_eV": [3.96, 3.94], "mean_tensile_surface_stress_averaged_over_directions_N_per_m": 2.0, "outer_atoms_move_out_from_slab_middle_A": [{"Nb": -0.28, "B": 0.05}, {"Nb": -0.05, "Si": -0.12}]}, "ground_state": {"method": "r²SCAN", "program": "dft", "energy_above_hull_meV_per_atom": 0, "magnetic_order": "none"}, "notes_on_the_results": {"notes": ["Another cut of this face gives 2.61 J/m²."]}, "run_times": {"this_property": ["The learned potential PET-OMat, first guess at the structure, which DFT may not use (18 atoms): 9 s on 4 vCPUs (Intel Xeon).", "The learned potential PET-OMat, screening and relaxations of candidate slabs, 3 runs (at most 112 atoms): from 66 s (1 face) to 4.2 min (11 faces) on 16 vCPUs, summing to 6.7 min.", "r²SCAN relaxation in a fixed cell (36 atoms, 35 k-points, cell with vacuum, 4 steps): 49 s on 4 vCPUs (AMD EPYC 9R45).", "r²SCAN relaxation in a fixed cell (72 atoms, 15 k-points, cell with vacuum, 7 steps): 74 s on 16 vCPUs (AMD EPYC).", "r²SCAN single point, 3 runs: from 83 s (36 atoms, 88 k-points, cell with vacuum) to 3.3 min (36 atoms, 520 k-points) on 4 vCPUs, summing to 6.8 min.", "r²SCAN single point (72 atoms, 40 k-points, cell with vacuum): 5 s on one H100 GPU.", "r²SCAN relaxation in a fixed cell, 3 runs (cell with vacuum): from 23 s (36 atoms, 25 k-points, 5 steps) to 3.1 min (108 atoms, 12 k-points, 10 steps) on 16 vCPUs (AMD EPYC), summing to 5.4 min.", "r²SCAN single point, 6 runs: from 12 s (18 atoms, 832 k-points) to 1.8 min (54 atoms, 48 k-points, cell with vacuum) on 16 vCPUs (AMD EPYC), summing to 6.2 min.", "Together these used 5.7 vCPU-hours and 5 s of an H100.", "These runs were for 5 cuts of its faces together."]}}